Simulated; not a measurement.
{"formula": "Ta2FeCo", "space_group": "Amm2", "property": "optical response and colour of a metal", "method": {"name": "r²SCAN", "program": "dft", "known_error": "In our tests on 21 metals, its reflectance near 633 nm missed the measured one by 4 percentage points in the median, but by 19 to 28 in copper, TiN and AuAl₂, and in an earlier test by 38 in VN."}, "notes": ["The spectrum is that of independent particles, without local fields or spin–orbit coupling. The free electrons' damping isn't calculated, but taken as 0.1 eV. The transitions between bands are smeared by 0.1 eV, and their lifetimes, which would smooth peaks and dips, are left out.", "A reflectance is a flat surface's at normal incidence, and the colour is that of its mirror reflection in daylight. They and ε are means over polarisations. The film is free-standing and has that mean ε, and the sunlight is AM1.5G. The sphere is far smaller than the wavelength, and a value for a range is a mean over photon energy.", "These are the figures of the magnetic order that is given, and can change much with that order. The plasma energy and colour can be far off if the moments are false.", "The lowest plasmon is taken as the first energy at which ε₁ rises through zero with an ε₂ under 2, or under 5 if that zero is sharp. The strongest peak of energy loss can lie far higher. Over 8 eV ε₁ often grazes zero, so the plasmon can be many eV wide, and another zero could have counted. Its energy hasn't been tested against measurement.", "The remaining notes are on the crystal's structure and ground state.", "r²SCAN puts the magnetic metals Cr, Fe and Co too low in energy beside many of their compounds, so one that has been made can seem unstable, most of all where that element is among its competing phases.", "r²SCAN can give a metal moments that are too large, or that the real one lacks, and can choose the wrong order."], "values": {"unscreened_plasma_energy_of_free_electrons_eV": 4.07, "least_unscreened_plasma_energy_over_polarisations_eV": 2.87, "polarisation_of_plasmon_and_onset": "along b", "lowest_plasmon_eV": 18.99, "interband_onset_eV": null, "reflectance_percent": {"450 nm": 54, "550 nm": 56, "633 nm": 57, "650 nm": 57}, "permittivity_at_633_nm": {"ε1": 7.5, "ε2": 30}, "interband_ε2": {"0.5 eV": 51, "0.75 eV": 36, "1 eV": 39, "1.25 eV": 36, "1.5 eV": 33, "2 eV": 29, "3 eV": 26, "5 eV": 16}, "colour_CIELAB": {"L*": 80, "a*": 0, "b*": 1, "C*": 1}, "sunlight_absorbed_by_an_opaque_piece_percent": 41, "daylight_through_a_10_nm_film_percent": 15, "width_of_hyperbolic_range_eV": 0.0, "absorption_of_a_small_sphere_in_water_um2_per_um3": {"400 to 700 nm": 9.2, "700 to 1350 nm": 3.7}, "mean_interband_ε2_from_800_to_2500_nm": 38}, "structure": {"cell": {"a": 3.998, "b": 2.983, "c": 9.481}, "sites": [["Ta", "2a", 0, 0, 0], ["Ta", "2b", 0.5, 0, 0.2834], ["Fe", "2a", 0, 0, 0.7331], ["Co", "2b", 0.5, 0, 0.5528]], "relaxed_in": "r²SCAN", "starting_structure": "a calculated one from the Alexandria database"}, "ground_state": {"method": "r²SCAN", "program": "dft", "energy_above_hull_meV_per_atom": 149, "magnetic_order": "ferrimagnetic", "kind_of_order_is_decided_in_this_method": false}, "notes_on_the_results": {"notes": ["The free electrons' plasma energy is 4.07 eV (4.2 along a, 4.9 along b and 2.9 along c). The plasmon is given for light polarised along b, where the crystal conducts best. That polarisation's ε₁ first rises through zero at 0.83 eV, but with an ε₂ of 45 that is too damped to count as a plasmon. The lowest zero that is sharp, or has little loss, is the plasmon at 18.99 eV.", "For light polarised along b, the ε₂ of the transitions between bands is already over 1 at 0.3 eV, the lowest energy that is looked at, so no onset is given. A clear window, in which it stays under 1 just above the plasmon, is looked for only where the plasmon lies under 5 eV.", "At 633 nm, depending on the polarisation, it reflects 56% along a, 56% along b and 58% along c, a contrast of 2 points.", "The absorption of a small sphere of it in water has no strong, clear peak between 0.5 and 5 eV, but rises to 32 μm² per μm³ by 5 eV. The sphere's plasmon needs ε₁ near −3.5 and a small ε₂.", "From 3.58 eV to 4.48 eV, ε₁ is negative for one polarisation and positive for another, and that is the widest of several such stretches. But to count as hyperbolic it has to be larger in size than ε₂ in both, and no such range is 0.05 eV wide. Within that stretch it comes nearest at 3.92 eV, where ε is −2.5 + 14i along a, 1.4 + 19i along b and 1.6 + 17i along c."]}, "run_times": {"this_property": ["r²SCAN single point with independent-particle optics (4 atoms, 3,600 k-points, 1,800-point k-mesh for the optics, 69 bands, k·p interpolation between the k-points, spin-polarised): 74 s on 16 vCPUs (AMD EPYC)."]}}